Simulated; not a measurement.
{"material": "Co(0001) on GeO₂(110) (rutile structure)", "family": "metal films on oxides and halides", "design": {"metal": "Co(0001)", "substrate": "r-GeO2(110)"}, "interface": "Co(0001) on GeO₂(110) (rutile structure)", "metal_structure": "hcp", "model": "A clean film on a clean face, at 0 K. It is strained to a common cell with at least six of its atoms to a layer, and never to a smaller one or a multiple of that, even where the two lattices match, so it usually meets the face at many different sites. The work of adhesion is the work to part them, or twice the metal's surface energy if that is less. The contact angle follows from it by the Young–Dupré equation.", "method": "r²SCAN+rVV10 with PAW at 450 eV, in the DFT code. The learned potential PET-MAD searched for the face's reconstruction and the film's placing, and DFT relaxed the lowest that it found, with the ceramic's lower half held and the film's outer layers rigid. There is no dipole correction. The ceramic's surface energy is the mean for slabs of six and of seven layers, which give 1.44 and 1.45 J/m², by r²SCAN+rVV10, with its own PAW datasets and a smooth cutoff centred on 540 eV. Those two had every atom free, 0.05 eV of smearing and a dipole correction. Each material's crystal, the ceramic's surface energy, the metal's and an insulator's band edges were calculated once beforehand, and aren't among this design's timed runs. The crystals and edges are from the DFT code, and a surface energy whose method isn't given above is from the DFT code.", "check_against_measurements": {"summary": "The work of adhesion was compared with published wetting, mostly read at second hand (Harding 1970, Ogino 1973, Li 1992, Gladkikh 2015, and others). Nearly all is of liquid drops, whose works were divided by 0.78, the median ratio of the liquids' measured tensions to the calculated surface energies. On 46 pairs, changes were 0.73 J/m² off, against 0.84 for predicting none, but changes of substrate alone were no better than predicting none, and Fe, Co and Ni on silica came out about 1 J/m² too low. So the least change is supported only for a change of metal. A single contact angle, fitted to all pairs, does better, at 0.60. Pairs that reacted in the laboratory were left out, though some are allowed here, such as Ti on MgO. The angle was not scored, and the height and the barrier are unchecked. Three pairs that were found later, on Y₂O₃ and BaTiO₃, were missed by 0.4 to 0.6 J/m², and leave those figures nearly as they are. Only 16 of the listed crystals were compared, so the rest are unchecked, as are films of Sb, Bi and compounds.", "properties": {"work of adhesion": {"bar": "missed, with an error in a change of 0.73 J/m² where at most 0.45 was allowed, and 73% of signs right where 80% were needed", "least_change_taken_as_resolved": "0.8 J/m²"}}, "failed": {"a work of adhesion's change between two substrates": "an error in a change of 0.68 J/m², against a bar of 0.45 and 0.60 for predicting no change"}}, "warnings": ["A barrier below about 1 eV may be no barrier at all, since r²SCAN's Fermi level stops near its own conduction edge, which lies up to 0.8 eV below HSE06's.", "The pair was screened for reactions by a potential with no spin, which can miss this metal's."], "caution": "Some of these results are doubtful; see the notes after them.", "work_of_adhesion_J_per_m2": 1.58, "work_to_part_J_per_m2": 1.58, "work_to_part_before_sides_relax_J_per_m2": 2.79, "work_to_part_by_PET_MAD_J_per_m2": 1.33, "given_back_as_sides_relax_J_per_m2": {"film": 0.04, "ceramic": 1.18}, "contact_angle_degrees": 112, "metal_surface_energy_J_per_m2": 2.55, "ceramic_surface_energy_mean_of_both_faces_J_per_m2": 1.44, "first_layer_above_highest_ceramic_atom_angstrom": 1.93, "first_layer_to_nearest_ceramic_atom": {"Co–O": {"least_angstrom": 1.92, "mean_angstrom": 2.71, "film_atoms": 10, "film_atoms_near_the_least": 3, "near_means_within_angstrom": 0.35}, "Co–Ge": {"least_angstrom": 2.34, "mean_angstrom": 3.34, "film_atoms": 10, "film_atoms_near_the_least": 1, "near_means_within_angstrom": 0.35}}, "in_the_top_angstrom_of_a_cell_of_the_bare_face": "1 O", "area_angstrom2": 53.5, "film_principal_strains": [0.0548, -0.0354], "angle_as_laid_between_film_shortest_in_plane_bond_and_face_shortest_repeat_degrees": 15.2, "k_mesh": [4, 3, 1], "electron_barrier_with_HSE06_edges_eV": 0.66, "ceramic_HSE06_gap_on_its_mesh_eV": 3.82, "barrier_range_over_the_middle_atoms_eV": 2.69, "barrier_definition": "The bulk's HSE06 conduction edge, lined up on the electrostatic potential at the slab's middle atoms, less the slab's r²SCAN+rVV10 Fermi level. The range is the span of those atoms' line-ups. That span is between single sites of a thin, relaxed slab, and isn't the mean's error. In 173 test designs the innermost atoms alone moved the mean by at most about 0.25 eV.", "bulk_HSE06_and_r2SCAN_edges_seconds_on_16_CPUs": 10, "structure_relaxed_by_PET_MAD": {"cell_angstrom": [[-6.219, 2.869, 0.0], [-6.219, -5.737, 0.0], [0.0, 0.0, 27.446]], "elements": ["O", "O", "O", "Ge", "Ge", "Ge", "O", "O", "O", "O", "O", "O", "Ge", "Ge", "Ge", "O", "O", "O", "O", "O", "O", "Ge", "Ge", "Ge", "O", "O", "O", "O", "O", "O", "Ge", "Ge", "Ge", "O", "O", "O", "O", "O", "O", "Ge", "Ge", "Ge", "O", "O", "O", "O", "O", "O", "Ge", "Ge", "Ge", "O", "O", "O", "Co", "Co", "Co", "Co", "Co", "Co", "Co", "Co", "Co", "Co", "Co", "Co", "Co", "Co", "Co", "Co", "Co", "Co", "Co", "Co", "Co", "Co", "Co", "Co", "Co", "Co", "Co", "Co", "Co", "Co", "Co", "Co", "Co", "Co", "Co", "Co", "Co", "Co", "Co", "Co"], "positions_angstrom": [[-9.328, -2.87, 5.5], [-3.109, -0.001, 5.5], [-9.328, -0.001, 5.5], [-9.328, -1.435, 6.576], [-3.109, 1.434, 6.576], [-3.109, -1.435, 6.576], [-5.066, -4.303, 6.584], [-5.066, 1.434, 6.584], [-5.066, -1.435, 6.584], [-7.372, -1.435, 6.583], [-7.372, -4.303, 6.583], [-7.372, 1.434, 6.583], [-6.219, -2.869, 6.834], [-6.219, 2.868, 6.834], [-6.219, -0.0, 6.834], [-9.329, -2.869, 7.942], [-3.11, -0.0, 7.942], [-9.329, -0.0, 7.942], [-6.219, -2.869, 8.642], [-6.219, 2.868, 8.642], [-6.219, -0.0, 8.642], [-6.219, -1.434, 9.844], [-6.219, -4.303, 9.844], [-6.219, 1.434, 9.844], [-8.12, -1.434, 9.844], [-8.12, -4.303, 9.844], [-1.901, -1.434, 9.844], [-10.537, -1.434, 9.844], [-4.318, 1.434, 9.844], [-4.318, -1.434, 9.844], [-9.329, -2.869, 9.844], [-3.11, 0.0, 9.844], [-3.11, -2.869, 9.844], [-6.217, -2.89, 11.059], [-6.222, 2.889, 11.058], [-6.218, 0.001, 11.001], [-9.324, -2.87, 11.794], [-3.095, 0.003, 11.824], [-9.337, 0.002, 11.819], [-9.276, -1.438, 13.021], [-3.154, 1.439, 13.03], [-3.104, -1.432, 13.056], [-5.038, -4.306, 13.127], [-5.06, 1.471, 13.147], [-5.002, -1.481, 13.192], [-7.368, -1.463, 13.141], [-7.389, -4.299, 13.139], [-7.427, 1.486, 13.198], [-6.194, -2.844, 12.857], [-6.237, 2.845, 12.856], [-6.212, -0.004, 13.843], [-9.316, -2.865, 14.217], [-3.172, 0.05, 14.28], [-9.266, -0.048, 14.268], [-1.74, -1.111, 16.196], [-4.415, -1.735, 16.185], [-5.013, -4.015, 16.173], [-6.221, 0.01, 16.091], [-6.768, -2.312, 16.181], [-7.375, -4.584, 16.169], [-8.78, -0.471, 16.07], [-9.321, -2.854, 16.079], [-3.653, 0.495, 16.088], [-11.818, -3.428, 16.173], [-2.321, 0.219, 18.031], [-4.808, -0.352, 18.009], [-5.444, -2.65, 18.04], [-6.652, 1.362, 18.034], [-7.336, -0.908, 17.998], [-7.942, -3.209, 18.011], [-2.943, -2.075, 18.028], [-9.74, -1.515, 17.996], [-10.353, -3.818, 17.983], [-6.045, -4.953, 18.028], [-1.87, -1.133, 19.942], [-4.358, -1.707, 19.942], [-4.98, -4.002, 19.942], [-6.223, 0.014, 19.942], [-6.845, -2.281, 19.942], [-7.467, -4.576, 19.942], [-8.711, -0.56, 19.942], [-9.333, -2.855, 19.942], [-3.736, 0.588, 19.942], [-11.821, -3.428, 19.942], [-2.285, 0.205, 21.946], [-4.772, -0.368, 21.946], [-5.394, -2.663, 21.946], [-6.638, 1.353, 21.946], [-7.26, -0.942, 21.946], [-7.882, -3.237, 21.946], [-2.906, -2.09, 21.946], [-9.748, -1.516, 21.946], [-10.37, -3.811, 21.946], [-6.016, -4.958, 21.946]]}, "structure_relaxed_by_DFT": {"cell_angstrom": [[-6.219, 2.869, 0.0], [-6.219, -5.737, 0.0], [0.0, 0.0, 27.446]], "elements": ["O", "O", "O", "Ge", "Ge", "Ge", "O", "O", "O", "O", "O", "O", "Ge", "Ge", "Ge", "O", "O", "O", "O", "O", "O", "Ge", "Ge", "Ge", "O", "O", "O", "O", "O", "O", "Ge", "Ge", "Ge", "O", "O", "O", "O", "O", "O", "Ge", "Ge", "Ge", "O", "O", "O", "O", "O", "O", "Ge", "Ge", "Ge", "O", "O", "O", "Co", "Co", "Co", "Co", "Co", "Co", "Co", "Co", "Co", "Co", "Co", "Co", "Co", "Co", "Co", "Co", "Co", "Co", "Co", "Co", "Co", "Co", "Co", "Co", "Co", "Co", "Co", "Co", "Co", "Co", "Co", "Co", "Co", "Co", "Co", "Co", "Co", "Co", "Co", "Co"], "positions_angstrom": [[-9.328, -2.87, 5.5], [-3.109, -0.001, 5.5], [-9.328, -0.001, 5.5], [-9.328, -1.435, 6.576], [-3.109, 1.434, 6.576], [-3.109, -1.435, 6.576], [-5.066, -4.303, 6.584], [-5.066, 1.434, 6.584], [-5.066, -1.435, 6.584], [-7.372, -1.435, 6.583], [-7.372, -4.303, 6.583], [-7.372, 1.434, 6.583], [-6.219, -2.869, 6.834], [-6.219, 2.868, 6.834], [-6.219, -0.0, 6.834], [-9.329, -2.869, 7.942], [-3.11, -0.0, 7.942], [-9.329, -0.0, 7.942], [-6.219, -2.869, 8.642], [-6.219, 2.868, 8.642], [-6.219, -0.0, 8.642], [-6.219, -1.434, 9.844], [-6.219, -4.303, 9.844], [-6.219, 1.434, 9.844], [-8.12, -1.434, 9.844], [-8.12, -4.303, 9.844], [-1.901, -1.434, 9.844], [-10.537, -1.434, 9.844], [-4.318, 1.434, 9.844], [-4.318, -1.434, 9.844], [-9.329, -2.869, 9.844], [-3.11, 0.0, 9.844], [-3.11, -2.869, 9.844], [-6.218, -2.888, 11.046], [-6.223, 2.888, 11.046], [-6.22, 0.0, 11.003], [-9.33, -2.868, 11.768], [-3.1, 0.006, 11.788], [-9.339, -0.002, 11.79], [-9.287, -1.438, 13.007], [-3.156, 1.439, 13.01], [-3.112, -1.43, 13.028], [-5.046, -4.306, 13.112], [-5.06, 1.48, 13.132], [-5.011, -1.483, 13.162], [-7.384, -1.476, 13.13], [-7.396, -4.298, 13.116], [-7.434, 1.487, 13.17], [-6.2, -2.845, 12.845], [-6.244, 2.848, 12.846], [-6.218, 0.001, 13.798], [-9.331, -2.867, 14.186], [-3.168, 0.037, 14.232], [-9.288, -0.033, 14.234], [-1.795, -1.099, 16.222], [-4.412, -1.743, 16.182], [-5.023, -4.028, 16.158], [-6.219, 0.02, 16.134], [-6.892, -2.23, 16.195], [-7.403, -4.55, 16.195], [-8.758, -0.482, 16.098], [-9.315, -2.864, 16.105], [-3.674, 0.504, 16.117], [-11.748, -3.481, 16.193], [-2.349, 0.244, 18.093], [-4.841, -0.325, 18.074], [-5.483, -2.631, 18.09], [-6.691, 1.375, 18.104], [-7.361, -0.888, 18.087], [-7.958, -3.202, 18.088], [-2.997, -2.056, 18.075], [-9.808, -1.49, 18.04], [-10.404, -3.787, 18.08], [-6.078, -4.937, 18.101], [-1.817, -1.142, 20.112], [-4.305, -1.716, 20.112], [-4.927, -4.011, 20.112], [-6.171, 0.005, 20.112], [-6.793, -2.29, 20.112], [-7.415, -4.585, 20.112], [-8.658, -0.569, 20.112], [-9.28, -2.864, 20.112], [-3.683, 0.579, 20.112], [-11.768, -3.437, 20.112], [-2.232, 0.196, 22.116], [-4.72, -0.378, 22.116], [-5.342, -2.672, 22.116], [-6.585, 1.344, 22.116], [-7.207, -0.951, 22.116], [-7.829, -3.246, 22.116], [-2.854, -2.099, 22.116], [-9.695, -1.525, 22.116], [-10.317, -3.82, 22.116], [-5.964, -4.967, 22.116]]}, "notes_on_the_results": {"warnings": ["The film lies on a thinner slab than the surface energy is for, and wasn't tried on a thicker one."]}, "run_times": ["search of a film's placings with PET-MAD (94 atoms): 93 s on 16 vCPUs (AMD EPYC).", "r²SCAN+rVV10 relaxation of a slab, 5 runs (40 to 94 atoms): 62 to 915 s each on 16 vCPUs (AMD EPYC, Intel Xeon).", "r²SCAN+rVV10 levels of a slab (94 atoms): 179 s on 16 vCPUs (Intel Xeon)."]}